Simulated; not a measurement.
{"formula": "K2TiSnCl8", "space_group": "P2/m", "property": "electric field gradients and quadrupole couplings", "method": {"name": "r²SCAN+rVV10", "program": "dft", "known_error": "In our tests on 74 crystals, 83 quadrupole couplings of various elements lay typically 10% from the measured ones, and within 25% four times in five, though small ones can be far off."}, "notes": ["The gradients are for atoms at rest. Vzz is the tensor's principal value of largest size. A coupling is the size of eQVzz/h, for the isotope's tabulated quadrupole moment Q (Stone, IAEA, INDC(NDS)-0833, 2021). A site's number counts its element's sites in the structure's order.", "Spin–orbit coupling is left out, which can move the gradients at and beside Sn. In our tests it moved some heavy elements' by next to nothing, and Bi's in Bi₂Se₃ by over half."], "caution": "The crystal's structure or ground state is in some doubt; see the notes after the results.", "structure": {"cell": {"a": 5.913, "b": 8.126, "c": 7.225, "beta": 88.82}, "sites": [["K", "2i", 0, 0.2398, 0], ["Ti", "1g", 0.5, 0, 0.5], ["Sn", "1h", 0.5, 0.5, 0.5], ["Cl", "2m", 0.3048, 0, 0.2226], ["Cl", "2n", 0.2579, 0.5, 0.193], ["Cl", "4o", 0.2599, 0.2101, 0.6186]], "relaxed_in": "r²SCAN+rVV10", "starting_structure": "a calculated one from the Alexandria database"}, "values": {"sites": {"K": {"Vzz_1e21_V_per_m2": -1.75, "asymmetry": 0.23, "isotope": "39K", "quadrupole_coupling_size_MHz": 2.56, "highest_NQR_line_MHz": 1.29}, "Ti": {"Vzz_1e21_V_per_m2": 0.55, "asymmetry": 0.4, "isotope": "49Ti", "quadrupole_coupling_size_MHz": 3.28, "highest_NQR_line_MHz": 0.691}, "Sn": {"Vzz_1e21_V_per_m2": -15.0, "asymmetry": 0.47}, "Cl1": {"Vzz_1e21_V_per_m2": 9.32, "asymmetry": 0.03, "Vzz_axis": "towards a neighbouring Ti", "isotope": "35Cl", "quadrupole_coupling_size_MHz": 18.4, "highest_NQR_line_MHz": 9.21}, "Cl2": {"Vzz_1e21_V_per_m2": 7.52, "asymmetry": 0.08, "Vzz_axis": "towards a neighbouring Sn", "isotope": "35Cl", "quadrupole_coupling_size_MHz": 14.9, "highest_NQR_line_MHz": 7.44}, "Cl3": {"Vzz_1e21_V_per_m2": -8.95, "asymmetry": 0.65, "Vzz_axis": "at 87° to its shortest bond (to Ti)", "isotope": "35Cl", "quadrupole_coupling_size_MHz": 17.7, "highest_NQR_line_MHz": 9.45}}}, "ground_state": {"method": "r²SCAN+rVV10", "program": "dft", "energy_above_hull_meV_per_atom": 104, "magnetic_order": "none"}, "notes_on_the_results": {"notes": ["By Löwdin's projections, Cl1's p orbital along the axis of Vzz holds 1.74 electrons, and the two across it 1.88 each on average; Cl2's p orbital along the axis of Vzz holds 1.76 electrons, and the two across it 1.94 each on average; Cl3's p orbital along the axis of Vzz holds 1.90 electrons, and the two across it 1.76 each on average. These counts move charge from anions to cations, so they compare only between sites with like neighbours, and to about 0.03 electron. In our tests an imbalance of under 0.2 electron followed the gradient poorly.", "The remaining notes are on the crystal's structure and ground state.", "At its size, the gap in r²SCAN+rVV10 is typically 20 to 40% too narrow, by our tests, and can be under half the real one."]}, "run_times": {"this_property": ["r²SCAN+rVV10 single point with electric field gradients (12 atoms, 120 k-points): 12 s on 16 vCPUs (Intel Xeon).", "r²SCAN+rVV10 single point (12 atoms, 120 k-points): 19 s on 16 vCPUs (Intel Xeon).", "Together these used 8.3 vCPU-minutes."]}}